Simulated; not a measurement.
{"formula": "Ag2CdP2S6", "space_group": "C2/c", "property": "lattice thermal conductivity", "of": {"temperature_K": 300}, "method": {"name": "the phonons' Boltzmann equation with three-phonon, four-phonon and isotope scattering, and wave-like tunnelling between branches, on forces from r²SCAN+rVV10", "program": "The DFT code, phono3py 4.13 and FourPhonon 1.3, with our own scripts for the force constants", "known_error": "In our test of r²SCAN+rVV10 near 300 K on 14 crystals of layers or chains, and none of molecules, it was typically a factor of 1.4 from the measured value, and mostly too high."}, "notes": ["The crystal is taken as perfectly ordered, and any mixing of its elements on one kind of site, as in a solid solution, would usually lower the conductivity, and greatly if their masses differ widely.", "The conductivity is a mean over directions, for the perfect lattice as it is at 0 K, whether or not that survives to this temperature.", "The force constants were fitted to the forces in 70 randomly displaced supercells, with Born charges found by perturbation theory with r²SCAN.", "The strongest bonds set the cubic forces' share, which says little of a loosely held atom.", "The carriers' medians are weighted by the heat that each mode carries, and that of the free path needn't be the product of the other two. These medians follow whichever modes still carry the heat, so more scattering can raise them.", "Branches are counted from the lowest at each wavevector.", "The phonons' mesh has 270 wavevectors, and a listed mode's share of the heat is that of all its equivalent wavevectors together. The modes nearest Γ also stand for the longer waves that the mesh misses, so their shares, and those of the lowest frequencies, depend on the mesh. The four-phonon rates are sampled at random, so the lifetime and share of a mode that is scattered mostly that way can be far off.", "Tunnelling between branches is in the conductivity, and is left out of the shares of the heat and of the medians.", "An element's sites are numbered in the order in which the structure lists them.", "Wavevectors q are in the reciprocal axes of the conventional cell.", "The remaining notes are on the crystal's structure and ground state.", "r²SCAN+rVV10 puts Cu's and Ag's filled d levels too high, so such a compound's gap is typically 0.6 to 1.1 eV too narrow, and can close."], "caution": "Some of these results are doubtful; see the notes after them.", "structure": {"cell": {"a": 6.409, "b": 11.092, "c": 13.393, "beta": 98.34}, "sites": [["Ag", "8f", 0.0422, 0.0831, 0.3644], ["Cd", "4e", 0, 0.4209, 0.25], ["P", "8f", 0.0309, 0.2492, 0.8357], ["S", "8f", 0.068, 0.4106, 0.6161], ["S", "8f", 0.1373, 0.1108, 0.6152], ["S", "8f", 0.1539, 0.2729, 0.122]], "relaxed_in": "r²SCAN+rVV10", "starting_structure": "a calculated one from the Materials Cloud three-dimensional crystals database, as copied in the data set Massive Atomic Diversity"}, "values": {"conductivity_W_per_m_K": 1.1, "conductivity_by_axis_W_per_m_K": {"a": 1.5, "b": null, "c": null}, "principal_conductivities_W_per_m_K": [null, null, 1.5], "isotopically_pure_conductivity_W_per_m_K": 1.1, "conductivity_in_100_nm_grains_W_per_m_K": 0.78, "frequency_below_which_heat_is_carried_in_100_nm_grains_cm-1": {"50%": 36, "90%": 144}, "percent_of_heat_by_the_lowest_three_branches_in_100_nm_grains": 28, "lattice_thermal_diffusivity_mm2_per_s": 0.67, "isochoric_heat_capacity_MJ_per_m3_K": 1.69, "heat_carriers": {"median_free_path_nm": 38, "median_speed_km_per_s": 2.0, "median_lifetime_ps": 17, "percent_of_heat_capacity_that_carries_half_the_heat": 0.3}, "frequency_below_which_heat_is_carried_cm-1": {"50%": 30, "90%": 82}, "percent_of_heat_by_frequency_cm-1": {"0 to 20": 23, "20 to 40": 50, "40 to 60": 13, "60 to 80": 3, "80 to 100": 2, "100 to 120": 1, "120 to 140": 1, "140 to 160": 1, "160 to 180": 1, "180 to 200": 1, "over 200": 5}, "percent_of_heat_by_branch": {"1": 8, "2": 19, "3": 9, "4": 10, "5": 10, "6": 22, "7 to 66": 21}, "modes_that_carry_the_most_heat": [{"branch": 6, "at": "q = (0, 1/5, 0)", "equivalent_wavevectors": 2, "frequency_cm-1": 30, "speed_km_per_s": 4.7, "lifetime_ps": 42, "percent_of_heat": 9.5}, {"branch": 2, "at": "q = (0, 1/5, 0)", "equivalent_wavevectors": 2, "frequency_cm-1": 15, "speed_km_per_s": 2.4, "lifetime_ps": 110, "percent_of_heat": 6.7}, {"branch": 2, "at": "q = (1/9, 0, 0)", "equivalent_wavevectors": 2, "frequency_cm-1": 14, "speed_km_per_s": 2.3, "lifetime_ps": 120, "percent_of_heat": 6.1}, {"branch": 6, "at": "q = (1/9, 0, 0)", "equivalent_wavevectors": 2, "frequency_cm-1": 29, "speed_km_per_s": 3.8, "lifetime_ps": 32, "percent_of_heat": 4.4}, {"branch": 2, "at": "q = (1/9, 1/5, 0)", "equivalent_wavevectors": 4, "frequency_cm-1": 21, "speed_km_per_s": 2.4, "lifetime_ps": 40, "percent_of_heat": 4.2}, {"branch": 5, "at": "q = (1/9, 0, −1/3)", "equivalent_wavevectors": 2, "frequency_cm-1": 29, "speed_km_per_s": 3.2, "lifetime_ps": 20, "percent_of_heat": 2.8}, {"branch": 1, "at": "q = (1/9, 0, 0)", "equivalent_wavevectors": 2, "frequency_cm-1": 9, "speed_km_per_s": 1.6, "lifetime_ps": 74, "percent_of_heat": 2.0}, {"branch": 6, "at": "q = (0, 1/5, 1/3)", "equivalent_wavevectors": 4, "frequency_cm-1": 34, "speed_km_per_s": 3.3, "lifetime_ps": 12, "percent_of_heat": 1.9}], "heat_capacity_weighted_anharmonic_linewidth_percent_of_frequency": 6.5, "that_linewidth_without_four_phonon_scattering_percent": 2.8, "cubic_forces_at_classical_thermal_displacements_percent_of_harmonic": 18, "four_phonon_percent_of_heat_carrying_phonons_scattering": 26, "tunnelling_percent_of_conductivity": 13}, "ground_state": {"method": "r²SCAN+rVV10", "program": "dft", "energy_above_hull_meV_per_atom": 0, "magnetic_order": "none"}, "notes_on_the_results": {"notes": ["The direction of the lowest principal value lies 1° from the normal to a and b.", "The lowest value by direction isn't settled, since much of it is tunnelling between modes, which this method overestimates across weakly bound layers or chains. So only the highest counts as a value.", "The conductivity would be 51% higher without four-phonon scattering, and unchanged in the relaxation-time approximation.", "Our own correction for the longest sound waves, which phono3py's mesh samples poorly, gives 14% of the conductivity.", "The grains' walls are taken to scatter every phonon. The conductivity in grains includes 0.14 W/(m K) of tunnelling, which was calculated again with the walls' scattering added to the modes' widths.", "Tunnelling isn't calculated again for the mean values without four-phonon scattering and with one isotope of each element, but is held at 0.14 W/(m K).", "By the fitted force constants, the lowest optical mode at Γ is 23 cm⁻¹, moving the atoms mostly along b, with 41% of its kinetic energy on Ag, 31% on S (11% on S3) and 18% on Cd; and the lowest mode of the waves that double the cell, at q = (0, 0, 1/2), is 14 cm⁻¹, with 40% of its kinetic energy on Ag, 31% on S (11% on S2 and 11% on S3) and 19% on Cd. Under 40 cm⁻¹ the fit can be off by tens of cm⁻¹, and can hide a weak instability. A mode can be low because its atoms are heavy, so these shares needn't show which atom is held most loosely.", "At 300 K its phonons are strongly damped. Heat then also shifts their frequencies, which is left out, and can change the value by a third or more.", "A separate calculation of its harmonic spectrum, by frozen waves, found no imaginary mode at its own wavevectors."]}, "run_times": {"this_property": ["Drawing of randomly displaced supercells: 1 s on 4 vCPUs (AMD EPYC).", "r²SCAN+rVV10 single point, 74 runs: from 10 s (66 atoms, 6 k-points) to 54 s (88 atoms, 2×2×2 k-mesh) on 16 vCPUs, summing to 36 min.", "r²SCAN DFPT permittivity and Born charges with their ground state (22 atoms, 45 k-points, further k-points of its own for the field's response): 2.4 min on 16 vCPUs (Intel Xeon).", "phono3py and FourPhonon, phonon Boltzmann transport with three-phonon scattering and randomly sampled four-phonon processes, after a fit of force constants to given forces (22 atoms, 270 three-phonon q-points): 6.3 min on 16 vCPUs (AMD EPYC).", "Together these used 12 vCPU-hours."]}}